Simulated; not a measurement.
{"formula": "Cs2MgCd2Se4", "space_group": "C2/m", "property": "orbital make-up of the electronic states", "method": {"name": "r²SCAN+rVV10, with Löwdin's projections of the states", "program": "our DFT code", "known_error": "In our tests on 61 crystals, our DFT code and VASP agreed within 0.05 eV on a centre and 1 point on a share nine times in ten, but another choice of orbitals often changes a share by 10 to 60% of itself, and typically moves a centre by 0.1 eV, or by 0.3 for an early metal's d and 0.7 for a metal's p."}, "notes": ["Our DFT code projects the states on free atoms' orbitals, made orthogonal by Löwdin's method, and our own script averages over energy, so counts and shares are approximate.", "A shell's centre is the mean energy of the middle 80% of its filled states, over all its element's atoms, and its marks are the means around their 10% and 90% points. Its count includes its share of the bonds, so a formally empty shell has one too.", "In our tests against measurement (in arXiv:1505.05245 and arXiv:2007.11150), r²SCAN put the d states of Zn and Cd 1.6 to 3.2 eV too high.", "Energies are from the valence-band top, and states are counted down to −17 eV. A shell may have gaps between its marks, so its centre is a mean and needn't be a level. Weight in a distant band can pull a mark far out, and the centre too.", "The shares of the highest filled and the lowest empty state are means over any states that are degenerate with them. Those within 0.3 eV can differ, since a flatter band nearby can outweigh that state.", "The empty d shell of Cs isn't projected on, so the other atoms' shares take in part of that weight.", "These states are calculated without spin–orbit coupling, which would split Cs 5p and Se 4p.", "The remaining notes are on the crystal's structure and ground state.", "The gap in r²SCAN+rVV10 is typically 20 to 30% too narrow, by our tests."], "caution": "Some of these results are doubtful; see the notes after them.", "values": {"filled_shells": {"Cs 5p": {"electrons_per_atom": 6.0, "centre_eV": -8.2, "lower_mark_eV": -8.6, "upper_mark_eV": -7.8}, "Cd 4d": {"electrons_per_atom": 10.0, "centre_eV": -7.92, "lower_mark_eV": -8.2, "upper_mark_eV": -7.7}, "Se 4p": {"electrons_per_atom": 5.2, "centre_eV": -1.59, "lower_mark_eV": -3.8, "upper_mark_eV": -0.4}}, "shares_within_0.3_eV_of_the_valence_band_top_percent": {"Se 4p": 95, "Cd 4d": 1, "the rest": 4}, "shares_within_0.3_eV_of_the_conduction_band_bottom_percent": {"Se 4p": 19, "the rest": 81}, "shares_of_the_highest_filled_state_percent": {"Se 4p": 96, "Cd 4d": 1, "the rest": 3}, "shares_of_the_lowest_empty_state_percent": {"Se 4p": 14, "the rest": 86}}, "structure": {"cell": {"a": 16.557, "b": 4.16, "c": 8.224, "beta": 106.61}, "sites": [["Cs", "4i", 0.1235, 0, 0.5436], ["Mg", "2a", 0, 0, 0], ["Cd", "4i", 0.3318, 0, 0.0206], ["Se", "4i", 0.2082, 0, 0.1874], ["Se", "4i", 0.4863, 0, 0.2114]], "relaxed_in": "r²SCAN+rVV10", "starting_structure": "a calculated one from the Alexandria database"}, "ground_state": {"method": "r²SCAN+rVV10", "program": "our DFT code", "energy_above_hull_meV_per_atom": 47, "magnetic_order": "none"}, "notes_on_the_results": {"notes": ["The highest energy at which Cs 5p holds most of the states is −8.19 eV, with no empty range between that and the next filled states.", "The rest of the states lies in shells that aren't named, such as most elements' outer s, or in no orbital, as between the atoms. At the conduction-band bottom it is so large that the named shells are a poor description. Most metals' empty p shells aren't projected on, so their neighbours' counts and shares take in part of that weight."]}, "run_times": {"this_property": ["Our DFT code, r²SCAN+rVV10 single point with density of states (9 atoms, 144 k-points, 1,372-point k-mesh for the density of states): 75 s on 16 vCPUs (Intel Xeon)."]}}